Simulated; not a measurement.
{"formula": "LaCeSe2F2", "space_group": "P4mm", "property": "magnetic ground state among collinear orders", "method": {"name": "r²SCAN", "program": "dft", "known_error": "On compounds of Ce, Yb and the actinides in our tests, it told rightly whether a magnet has a net moment or is an antiferromagnet in 29 of 41, and gave moments to 30 of 43 that have no magnetic order."}, "notes": ["The moments are spins alone, and a site's is that within a sphere whose radius is about 0.4 of its atom's shortest bond.", "r²SCAN leaves the 4f electron of trivalent Ce at the Fermi level, which can make an insulator a metal. A partly filled 4f shell has several states in r²SCAN, and a calculation can end in one that is up to 0.1 eV per atom above the lowest.", "Beside the open 4f shell of trivalent Ce, Eu or Yb, the gap in r²SCAN usually opens at the 4f levels, and was 4 to 8 times too narrow in our tests on five oxides.", "The moment on Ce is the spin alone, without the orbital moment, which opposes the spin and is usually larger."], "caution": "Some of these results are doubtful; see the notes after them.", "structure": {"cell": {"a": 4.127, "c": 7.169}, "sites": [["La", "1a", 0, 0, 0], ["Ce", "1b", 0.5, 0.5, 0.4367], ["Se", "1a", 0, 0, 0.5643], ["Se", "1b", 0.5, 0.5, 0.8654], ["F", "2c", 0.5, 0, 0.2176]], "relaxed_in": "r²SCAN", "starting_structure": "a calculated one from the Open Quantum Materials Database"}, "values": {"magnetic_order": "ferromagnetic", "kind_of_order_is_decided_in_this_method": false, "net_moment_μB_per_formula_unit": 1.0, "magnetisation_T": 0.095, "site_moments_μB": {"Ce": 0.97}, "list_of_orders_from_another_structure_or_filling": [{"order": "spins opposed in half of the Ce–Ce pairs at 4.13 Å, all at 5.84 Å and all at 7.17 Å", "energy_meV_per_magnetic_atom": -53}, {"order": "spins opposed in none of the Ce–Ce pairs at 4.13 Å, none at 5.84 Å and all at 7.17 Å", "energy_meV_per_magnetic_atom": -53}, {"order": "spins opposed in half of the Ce–Ce pairs at 4.13 Å, all at 5.84 Å and none at 7.17 Å", "energy_meV_per_magnetic_atom": -53}, {"order": "spins opposed in all of the Ce–Ce pairs at 4.13 Å, none at 5.84 Å and none at 7.17 Å", "energy_meV_per_magnetic_atom": -53}, {"order": "parallel spins", "energy_meV_per_magnetic_atom": 0}]}, "ground_state": {"method": "r²SCAN", "program": "dft", "energy_above_hull_meV_per_atom": 4}, "notes_on_the_results": {"notes": ["By their coarse meshes of k-points, the list's energies can be several meV off.", "The runs in the list of orders had another structure, spin state or filling of the orbitals than the ground state, so their energies don't measure the coupling of its spins.", "The magnetic order is undecided, since the lowest states are too close to rank with confidence. One of them has opposed spins and no net moment, and the values are for another. The pairs that Se bridges at over 140° are Ce–Se–Ce at 5.84 Å (145°).", "No state is clearly lower than this one, of those found from 17 collinear starts. The list's distances and energies, per Ce, are from rougher runs with fewer k-points, on one structure close to the final one. With the two compared states relaxed and with the full k-points, the best other state lies 0.1 meV per Ce lower. That is so slight that parallel spins are shown by convention. The list leaves out further states, from −52 up.", "Parallel spins gain 228 meV per Ce on leaving the crystal's symmetry, under which the electrons share a degenerate level's orbitals equally. That comes from filling some of those orbitals rather than others, together with the distortion, and mostly from the filling if the atoms hardly move.", "Spin–orbit coupling, which the search of orders leaves out, splits an f shell's levels by itself, so the real crystal may gain nothing by distorting."]}}